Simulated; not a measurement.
{"property": "formation energy and charge levels of a defect in a 2D semiconductor or insulator", "host": "monolayer WSe₂ (2H)", "formula": "WSe2", "defect": "an adatom of Ga", "symbol": "Ga_ad", "series": ["Adatoms on monolayer WSe₂, with what is put in changing", "Monolayers with Ga as an adatom, with the host changing"], "method": "Plane-wave PAW DFT in our DFT code, on a free-standing monolayer that repeats only in its plane, with no symmetry and no vibrations. r²SCAN+rVV10 made 92 rough relaxations in a cell of 48 sites at one k-point, from different sites, remade bonds, random moves and net spins, and from the lowest neutral shapes among 120 relaxations in the learned potential PET-MAD and in another. r²SCAN+rVV10 relaxed the lowest few at each charge in the main cell of 108 sites at Γ, and HSE06, which has no dispersion here, relaxed the lowest few of those, and each charge's shape at the next. r²SCAN+rVV10 also tried HSE06's lowest. rev-vdW-DF2 relaxed only r²SCAN+rVV10's lowest, or failing that HSE06's. Each of these three functionals has its own lattice, which is held. Forces were brought under 0.025 eV/Å. The charges from −2 to +2 were tried. The screened hybrid is a single point on HSE06's structure. It is r²SCAN with a share of exact exchange that follows the sheet's calculated screening, from 6% at short range to 100% at long range. Spin–orbit coupling is only in the values that name it, which are single points with any moment along the normal. Each listed charge's lowest state in the main cell was tested by our DFT code's search for lower electronic states. A charged cell is corrected to a lone defect by our own form of the dielectric-slab correction (after Komsa and others, Phys. Rev. X 4, 031044), with r²SCAN+rVV10's static polarisabilities and the far atoms' potentials.", "lab_check_and_known_error": "This kind missed its lab check for levels, sites and ionisation energies, and passed it for the type of doping. The levels were measured by tunnelling in Mo and W dichalcogenides on substrates, while these sheets are free, and are themselves uncertain by 0.1 to 0.35 eV. With spin–orbit shifts added, HSE06's one-electron levels missed 21 measured depths by 0.30 eV on average (14% of the gap, against a mark of 10%), mostly by being shallower, and ordered 87% of clearly different pairs rightly. Its charge transition levels missed 12 by 0.29 eV (15%), the screened hybrid's by 0.27 (14%), and both ordered only 55% rightly. HSE06 had the measured type of doping in 24 of 26 cases, and the site, shape or spin in 10 of 14, some of them measured on thicker crystals, and two hosts' ionisation energies missed by 3% on average. Before doubtful measurements were set aside those were 25 of 29, 10 of 15 and, for three hosts, 6%. No formation energy was checked against a measurement. In r²SCAN+rVV10, and mostly in Mo and W dichalcogenides, a cell about twice as large moved formation energies and levels by 0.02 eV on average (under 1% of the mean energy or gap), though a shallow carrier's can move by 0.2. In that functional VASP repeated 49 formation energies to 0.02 eV on average (0.7% of their mean size), and 99 levels to under 0.01 eV (0.3% of the gap). In 59 cases from across this kind, a search with three times the starts found an HSE06 state that was over 0.1 eV lower (4% of a typical gap) at 10 of 195 charges, by up to 0.85 eV, though at none in a Mo or W dichalcogenide.", "definitions": "A defect counts as named while its guests stay near their sites and no other atom leaves its own by most of a bond. Other defects of the same atoms, such as swaps, weren't searched in full. Charge transition levels are thermodynamic, between the lowest shapes and spins found at each charge, and include the weakly screened energy of charging a sheet in vacuum. Of the band gaps, only the screened hybrid's and G₀W₀'s have that energy too, so a level just beyond another method's edge (a negative depth) can be inside a free sheet's gap. The screened hybrid's depths can be a few tenths of an eV too large, as its gap is mostly wider than G₀W₀'s and lacks spin–orbit coupling. A substrate or a dielectric would narrow the gap, and make donors and acceptors shallower. A carrier spreads over the cell if its mean weight on the outer half of the atoms is over 60% of that on all. A charge that is only such a carrier isn't counted, and a method that doesn't hold a charge has no value for its levels. A defect that is positive at mid-gap acts as a donor, and one that is negative as an acceptor, while a neutral one may still be a deep trap. There two charges are given where a level lies within 0.1 eV, and a neutral defect's spread carrier counts as given up. The screening length is 2π times the in-plane polarisability. One-electron levels are Kohn–Sham eigenvalues above that method's valence band, aligned by the far atoms with no charge correction. They're among the ten bands on either side of the last filled one, less those that spread over the cell. Without spin or spin–orbit coupling each holds two electrons. HSE06's solid reservoirs have r²SCAN+rVV10's cells, which are scaled to its own minimum unless they hold layers, chains or molecules. In a limit that is rich in one of the host's elements, the monolayer sets the other's, and no further compound is considered. A method in which the monolayer is unstable against its elements has no such limits. Heights count from the bent sheet, and nearest atoms are in Å from the defect's middle, with z along the normal. Moments are Hirshfeld's. A small v is a vacancy.", "notes": ["Ga_ad(-1) has another spin within 0.05 eV in HSE06, so its spin is undecided.", "At the charge +2, r²SCAN+rVV10 didn't hold a further hole at the defect.", "At the charge -2, r²SCAN+rVV10 didn't hold a further electron at the defect.", "In the screened hybrid the charge -1 is stable over less than 0.15 eV, which is within the method's error."], "host_values": {"lattice_constants_Å": {"HSE06": [3.287], "r²SCAN+rVV10": [3.299], "rev-vdW-DF2": [3.304]}, "bonds_in_HSE06_Å": {"W–Se": [2.52]}, "band_gap_eV": {"HSE06": 2.08, "screened hybrid": 2.58, "r²SCAN+rVV10": 1.7, "rev-vdW-DF2": 1.6, "r²SCAN+rVV10 with spin–orbit coupling": 1.41, "G₀W₀ from r²SCAN, on HSE06's structure": 2.35}, "valence_band_from_the_vacuum_eV": {"HSE06": -5.47, "screened hybrid": -5.77, "r²SCAN+rVV10": -5.34, "rev-vdW-DF2": -5.31, "r²SCAN+rVV10 with spin–orbit coupling": -5.09}, "static_screening_length_in_r²SCAN+rVV10_Å": 44.1, "formation_energy_eV_per_formula_unit": {"HSE06": -1.94, "r²SCAN+rVV10": -1.62, "rev-vdW-DF2": -1.48}}, "formation_energy_when_neutral_eV": {"from solid Ga (Cmce)": {"HSE06": 2.04, "r²SCAN+rVV10": 2.09, "rev-vdW-DF2": 1.67}}, "energy_released_as_the_free_neutral_atom_joins_the_sheet_eV": {"HSE06": 0.6, "r²SCAN+rVV10": 0.94, "rev-vdW-DF2": 1.0}, "charge_with_the_Fermi_level_at_mid_gap": {"HSE06": "+1", "screened hybrid": "+1", "r²SCAN+rVV10": "+1", "rev-vdW-DF2": "+1"}, "charges_stable_within_the_gap": {"HSE06": [1, 0], "screened hybrid": [1, 0, -1]}, "charge_transition_levels": [{"transition": "(+1/0)", "from_the_vacuum_eV": {"HSE06": -3.95, "screened hybrid": -4.03, "r²SCAN+rVV10": -4.08, "rev-vdW-DF2": -4.24, "r²SCAN+rVV10 with spin–orbit coupling": -4.1}, "above_the_valence_band_eV": {"HSE06": 1.53, "screened hybrid": 1.73, "r²SCAN+rVV10": 1.26, "rev-vdW-DF2": 1.07, "r²SCAN+rVV10 with spin–orbit coupling": 0.99}, "below_the_conduction_band_eV": {"HSE06": 0.55, "screened hybrid": 0.84, "r²SCAN+rVV10": 0.44, "rev-vdW-DF2": 0.53, "r²SCAN+rVV10 with spin–orbit coupling": 0.42}}, {"transition": "(0/-1)", "from_the_vacuum_eV": {"HSE06": -3.2, "screened hybrid": -3.27, "r²SCAN+rVV10": -3.35, "rev-vdW-DF2": -3.5, "r²SCAN+rVV10 with spin–orbit coupling": -3.36}, "above_the_valence_band_eV": {"HSE06": 2.28, "screened hybrid": 2.5, "r²SCAN+rVV10": 2.0, "rev-vdW-DF2": 1.82, "r²SCAN+rVV10 with spin–orbit coupling": 1.73}, "below_the_conduction_band_eV": {"HSE06": -0.2, "screened hybrid": 0.08, "r²SCAN+rVV10": -0.3, "rev-vdW-DF2": -0.22, "r²SCAN+rVV10 with spin–orbit coupling": -0.32}}], "agreement_of_the_methods": "HSE06, r²SCAN+rVV10 and rev-vdW-DF2 agree on the sign of the formation energy from the elements, and span 0.42 eV, or 20% of the largest. HSE06, screened hybrid, r²SCAN+rVV10 and rev-vdW-DF2 agree on its charge at mid-gap. From the vacuum, the 4 functionals' (+1/0) levels span 0.29 eV, or 14% of HSE06's gap. From the vacuum, the 4 functionals' (0/-1) levels span 0.30 eV, or 14% of HSE06's gap.", "states": [{"charge": 1, "method": "HSE06", "net_spin_μB": 0, "structure": "One Ga lies 2.06 Å beyond the sheet's outer plane of atoms, in line with a site of W along the normal, with 3 Se at 2.83 Å.", "Bader_charges_e": ["Ga +0.68"], "one_electron_levels_in_the_gap_eV": {"HSE06": ["2.05 (×2): empty, 44% on W, 42% on Se, 14% on Ga"], "r²SCAN+rVV10 with spin–orbit coupling": ["1.32 (×2): empty"]}, "charge_correction_eV": 0.86, "nearest_atoms": ["Ga 0.00 0.00 3.74", "Se 0.00 1.94 1.69", "Se 1.68 -0.97 1.69", "Se -1.69 -0.98 1.69", "W -0.01 0.00 0.06"], "next_states_found": [{"higher_by_eV": {"HSE06": 0.22}, "net_spin_μB": 0, "structure": "One Ga lies 2.22 Å beyond the sheet's outer plane of atoms, in a hollow, with 3 Se at 2.93 Å."}]}, {"charge": 0, "method": "HSE06", "net_spin_μB": 1, "structure": "One Ga lies 2.24 Å beyond the sheet's outer plane of atoms, bridging two atoms, with 2 Se at 2.80 Å.", "largest_moments_μB": ["Ga 0.34", "W 0.09", "W 0.06", "W 0.06"], "Bader_charges_e": ["Ga +0.42"], "one_electron_levels_in_the_gap_eV": {"HSE06": ["1.66: up, filled, 34% on Ga, 33% on Se, 33% on W"], "r²SCAN+rVV10 with spin–orbit coupling": ["1.22: filled"]}, "nearest_atoms": ["Ga 0.00 0.00 3.91", "Se 1.07 -1.29 1.67", "Se -0.59 1.57 1.67", "Se -2.24 -1.29 1.69", "Se 2.70 1.56 1.70"]}, {"charge": -1, "method": "HSE06", "net_spin_μB": 0, "structure": "One Ga lies 1.98 Å beyond the sheet's outer plane of atoms, bridging two atoms, with 2 Se at 2.69 Å. Of the host's atoms, these have drawn together: W–W from 3.29 to 2.87 Å.", "Bader_charges_e": ["Ga +0.53"], "one_electron_levels_in_the_gap_eV": {"HSE06": ["0.13: filled, 68% on W, 31% on Se", "1.48: filled, 54% on W, 40% on Se, 6% on Ga"], "r²SCAN+rVV10 with spin–orbit coupling": ["1.12 (×2): filled"]}, "charge_correction_eV": 0.7, "nearest_atoms": ["Ga 0.00 0.00 3.66", "Se 1.69 -0.66 1.68", "Se -1.69 -0.66 1.68", "Se 0.00 2.24 1.70", "W 0.00 0.34 0.05"], "next_states_found": [{"higher_by_eV": {"HSE06": 0.05}, "net_spin_μB": 2, "structure": "One Ga lies 2.21 Å beyond the sheet's outer plane of atoms, bridging two atoms, with 2 Se at 2.77 Å."}]}], "lowest_neutral_shapes_of_the_search": [{"method": "r²SCAN+rVV10, roughly, in the small cell", "above_the_lowest_eV": 0.0, "net_spin_μB": 1, "structure": "One Ga lies 2.01 Å beyond the sheet's outer plane of atoms, in line with a site of W along the normal, with 3 Se at 2.65 and 2.86 (×2) Å."}, {"method": "r²SCAN+rVV10, roughly, in the small cell", "above_the_lowest_eV": 0.01, "net_spin_μB": 1, "structure": "One Ga lies 2.03 Å beyond the sheet's outer plane of atoms, in line with a site of W along the normal, with 2 Se at 2.72 Å."}, {"method": "r²SCAN+rVV10, roughly, in the small cell", "above_the_lowest_eV": 0.01, "net_spin_μB": 1, "structure": "One Ga lies 2.14 Å beyond the sheet's outer plane of atoms, bridging two atoms, with 2 Se at 2.72 and 2.77 Å."}], "run_times": ["r²SCAN+rVV10 single point in our DFT code (48 atoms): 18 s on 4 vCPUs (AMD EPYC).", "r²SCAN+rVV10 rough relaxations of the search, up to eight in turn, in our DFT code, 18 runs (49 atoms): 53 to 13,797 s each on 4 vCPUs (AMD EPYC, AMD EPYC 9755, Intel Xeon).", "relaxations with a learned potential, and not DFT (49 atoms): 6 s on one shared H100.", "relaxations with the learned potential PET-MAD, and not DFT (49 atoms): 57 s on 16 vCPUs (Intel Xeon).", "r²SCAN+rVV10 single point in our DFT code, 5 runs (108 to 109 atoms): 36 to 102 s each on 16 vCPUs (AMD EPYC, Intel Xeon).", "r²SCAN+rVV10 relaxation in our DFT code, 14 runs (109 atoms): 50 to 851 s each on 16 vCPUs (AMD EPYC, AMD EPYC 9755, Intel Xeon).", "HSE06 single point in our DFT code (108 atoms): 14 s on one H200.", "HSE06 relaxation in our DFT code, 5 runs (109 atoms): 296 to 973 s each on 16 vCPUs (AMD EPYC, AMD EPYC 9755, Intel Xeon).", "HSE06 relaxation in our DFT code, 5 runs (109 atoms): 23 to 47 s each on one H100.", "HSE06 search for a lower electronic state in our DFT code, 4 runs (109 atoms): 52 to 63 s each on one H100.", "r²SCAN+rVV10 search for a lower electronic state in our DFT code, 3 runs (109 atoms): 299 to 831 s each on 16 vCPUs (AMD EPYC, Intel Xeon).", "screened hybrid single point in our DFT code (108 atoms): 24 s on one H100.", "screened hybrid single point with a search for a lower electronic state in our DFT code, 3 runs (109 atoms): 46 to 113 s each on one H100.", "rev-vdW-DF2 single point in our DFT code (108 atoms): 27 s on 16 vCPUs (AMD EPYC).", "rev-vdW-DF2 relaxation with a search for a lower electronic state in our DFT code, 3 runs (109 atoms): 88 to 248 s each on 16 vCPUs (Intel Xeon).", "r²SCAN+rVV10 spin–orbit single point in our DFT code (108 atoms): 14 s on one H100.", "r²SCAN+rVV10 spin–orbit single point with a search for a lower electronic state in our DFT code, 3 runs (109 atoms): 20 to 42 s each on one H100."]}